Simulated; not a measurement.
{"formula": "V4O7", "space_group": "P-1", "property": "relaxed structure and ground state", "method": {"name": "revPBE+D3", "program": "dft", "in_general": "The crystal is relaxed with density functional theory in a plane-wave PAW code, using revPBE+D3, with spin. That is revPBE, a GGA functional, with the D3(BJ) correction for dispersion forces. DFT starts from a learned potential's guess (PET-MAD or PET-OMat) where that lies near the starting structure, and from the starting structure too where the guess goes far. A few collinear magnetic orders are tried wherever a moment survives, and the relaxation keeps the starting symmetry unless such an order lowers it. All this is at 0 K, for perfectly ordered crystals, without zero-point energy, spin–orbit coupling or a Hubbard U.", "caveats": ["The ground state's runs didn't search the filling of the open d or f shell, so a state of lower energy, perhaps with a gap, may have been missed."]}, "values": {"volume_Å3_per_atom": 9.97, "density_g_per_cm3": 4.78, "formation_energy_eV_per_atom": -2.193, "band_gap_eV": 0.0, "magnetic_order": "ferromagnetic", "net_spin_moment_μB_per_formula_unit": 6.0, "largest_atomic_spin_moment_μB": 1.25}, "structure": {"cell": {"a": 5.498, "b": 6.748, "c": 6.993, "alpha": 64.55, "beta": 70.79, "gamma": 75.32}, "sites": [["V", "2i", 0.1822, 0.1034, 0.259], ["V", "2i", 0.1872, 0.0937, 0.7617], ["V", "2i", 0.2805, 0.6292, 0.5844], ["V", "2i", 0.2904, 0.6283, 0.082], ["O", "2i", 0.0286, 0.1742, 0.0183], ["O", "2i", 0.0852, 0.3898, 0.2594], ["O", "2i", 0.1711, 0.7755, 0.2976], ["O", "2i", 0.2091, 0.9472, 0.5645], ["O", "2i", 0.3535, 0.3338, 0.5891], ["O", "2i", 0.3974, 0.5311, 0.8405], ["O", "2i", 0.4712, 0.8974, 0.864]], "relaxed_in": "revPBE+D3", "starting_structure": "a measured one from the Crystallography Open Database", "before_relaxation": {"space_group": "P-1", "cell": {"a": 5.514, "b": 6.797, "c": 7.004, "alpha": 63.97, "beta": 70.7, "gamma": 75.46}, "sites": [["V", "2i", 0.1816, 0.0997, 0.2593], ["V", "2i", 0.1856, 0.104, 0.7573], ["V", "2i", 0.2655, 0.6385, 0.5852], ["V", "2i", 0.296, 0.6242, 0.0789], ["O", "2i", 0.0247, 0.1714, 0.0194], ["O", "2i", 0.092, 0.4056, 0.254], ["O", "2i", 0.1695, 0.7746, 0.2974], ["O", "2i", 0.2045, 0.95, 0.5675], ["O", "2i", 0.3571, 0.328, 0.5918], ["O", "2i", 0.3945, 0.5276, 0.8405], ["O", "2i", 0.4582, 0.8896, 0.8714]]}}, "measured": ["Measured at an unlisted temperature: a = 5.514 Å, b = 6.797 Å, c = 7.004 Å, α = 63.97°, β = 70.70° and γ = 75.46° (Marezio et al., Journal of Solid State Chemistry 6, 419, 1973; COD 1528718). The relaxed volume is 0.7% smaller. In the measured cell, the relaxed fractional coordinates put every atom within 0.11 Å of its measured place."], "notes_on_the_results": {"notes": ["Relaxed V₄O₇: space group P-1, 22 atoms in the primitive cell, 9.97 Å³ per atom, 4.78 g/cm³", "Neighbours: V1, V2, V3 and V4 have 6 O at 1.81 to 2.13 Å [VO₆ octahedron, uneven bonds, angles 77 to 105°]. O1 and O4 have 4 V at 1.95 to 2.13 Å. O2, O5, O6 and O7 have 3 V at 1.81 to 2.04 Å. O3 has 4 V (1 at 2.00, 2 at 2.04 and 1 at 2.13 Å). The shortest V–V distance is 2.75 Å.", "Formation energy: −2.193 eV per atom, from bcc V (space group Im-3m) and O₂ molecules.", "Magnetism: ferromagnetic, with a net moment of 6.00 μB per formula unit (μ₀M = 0.638 T). The moments within atomic spheres, whose radii are about 0.4 of each atom's shortest bond and so grow with it, are V1 1.08, V2 1.09, V3 1.25, V4 1.19, O2 −0.07, O4 −0.03, O5 −0.08, O6 −0.08, O7 −0.07 μB.", "This is the lowest state found from 46 collinear starts. On the structure relaxed from parallel spins, rougher runs with fewer k-points give the states these energies in meV per V, by the share of pairs that are opposed: parallel, 0; none of V4–V4 at 2.75 Å, none of V1–V2 at 2.76 Å, all of V3–V3 at 2.83 Å, none of V1–V3 at 2.91 Å, none of V1–V2 at 3.36 Å, none of V2–V3 at 3.40 Å and all at 3.48 Å, +29; none of V4–V4 at 2.75 Å, all of V1–V2 at 2.76 Å, none of V3–V3 at 2.83 Å, all of V1–V3 at 2.91 Å, none of V1–V2 at 3.36 Å, none of V2–V3 at 3.40 Å and none at 3.48 Å, +30; all of V4–V4 at 2.75 Å, none of V1–V2 at 2.76 Å, none of V3–V3 at 2.83 Å, none of V1–V3 at 2.91 Å, none of V1–V2 at 3.36 Å, none of V2–V3 at 3.40 Å and none at 3.48 Å, +48. With each relaxed and with the full k-points, the best other state of short period lies 24 meV per V higher. An order that turns over less often, as with two layers up and two down, or unevenly, as with one spin in four, lies closer to parallel spins, at +18.6 meV per V with the full k-points, but isn't counted as the best other state. The list leaves out further states, from +38 up.", "Band gap (revPBE+D3): none, so it is a metal. The density of states at the Fermi level, averaged over about 0.1 eV, is 0.48 per eV per atom. Its spin polarisation is 100%, in favour of the majority spin. It is a half-metal: the minority spin has a gap of 3.06 eV, with the Fermi level 2.78 eV above the gap's lower edge."]}, "run_times": {"this_calculation": ["The learned potential PET-OMat, first guess at the structure, which DFT may not use (22 atoms): 8 s on 4 vCPUs (Intel Xeon).", "revPBE+D3 single point, 2 runs (22 atoms): 11 s (100 k-points, light settings) and 23 s (48 k-points, spin-polarised) on 4 vCPUs (AMD EPYC).", "revPBE+D3 single point, 53 runs (spin-polarised): from 9 s (22 atoms, 96 k-points, light settings) to 3.7 min (44 atoms, 256 k-points) on 16 vCPUs, summing to 40 min.", "revPBE+D3 single point, 2 runs (44 atoms, 48 k-points, spin-polarised, light settings): 5.8 to 6.2 min each on 32 vCPUs (Intel Xeon).", "revPBE+D3 relaxation, 6 runs (spin-polarised): from 4.1 min (44 atoms, 90 k-points, 8 steps) to 21 min (44 atoms, 105 k-points, 12 steps) on 16 vCPUs, summing to 64 min.", "revPBE+D3 single point with band energies, 3 runs (22 atoms, 512 k-points, spin-polarised): from 84 s (bands at 68 k-points) to 2.7 min (bands at 267 k-points) on 16 vCPUs, summing to 5.7 min.", "s-dftd3, D3 dispersion energies at several volumes (22 atoms): 1 s on 4 vCPUs (AMD EPYC).", "Together these used 36 vCPU-hours."]}}